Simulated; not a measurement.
{"formula": "ScCu3", "space_group": "Pmmn", "property": "plasma frequency and Fermi velocity", "method": {"name": "r²SCAN", "program": "The DFT code and BoltzTraP2 26.3.1", "known_error": "In our tests on 28 metals, its plasma frequencies missed the measured ones by 13% in the median and were mostly too high, most of all in the magnets Fe and FeSn, at 1.7 and 2.6 times the measured."}, "notes": ["BoltzTraP2 interpolated the bands from 2079 irreducible k-points. The sums over the Fermi surface are at 300 K, without spin–orbit coupling. The plasma frequency is Drude's, unscreened. All electrons are taken to have one mean free path λ, which isn't calculated. Correlations that make electrons heavier are left out."], "caution": "The crystal's structure or ground state is in some doubt; see the notes after the results.", "values": {"plasma_frequency_eV": 4.83, "rms_fermi_velocity_1e5_m_per_s": 5.45, "resistivity_times_mean_free_path_1e-16_ohm_m2": 12.2, "lowest_plasma_frequency_eV": 3.83, "highest_plasma_frequency_eV": 5.4, "resistivity_times_mean_free_path_along_best_axis_1e-16_ohm_m2": 9.63, "resistivity_times_mean_free_path_along_worst_axis_1e-16_ohm_m2": 19.1}, "structure": {"origin_choice": 2, "cell": {"a": 4.403, "b": 5.405, "c": 4.661}, "sites": [["Sc", "2a", 0.25, 0.25, 0.1484], ["Cu", "2b", 0.25, 0.75, 0.1954], ["Cu", "4e", 0.25, 0.5032, 0.6541]], "relaxed_in": "r²SCAN", "starting_structure": "a calculated one from the Open Quantum Materials Database"}, "ground_state": {"method": "r²SCAN", "program": "dft", "energy_above_hull_meV_per_atom": 35, "magnetic_order": "none"}, "notes_on_the_results": {"notes": ["The plasma frequency is 5.40 eV along b, 5.10 along a and 3.83 along c, with a root mean square of 4.83. On their own k-mesh, these sums have 0.42 states per eV and atom at the Fermi level.", "The resistivity times λ is 9.63 × 10⁻¹⁶ Ω m² along b, 11.0 along a and 19.1 along c, with a harmonic mean of 12.2.", "The remaining notes are on the crystal's structure and ground state.", "Learned potentials relaxed some other structures of this formula and put them higher, and DFT didn't calculate them, so one may still be lower."]}, "run_times": {"this_property": ["r²SCAN single point with band energies (8 atoms, 420 k-points, bands at 128 k-points): 21 s on 4 vCPUs (AMD EPYC).", "r²SCAN single point with band energies, 7 runs (8 atoms, 420 k-points): from 10 s (bands at 300 k-points) to 17 s (bands at 1,039 k-points) on 16 vCPUs (AMD EPYC), summing to 95 s.", "BoltzTraP2, band interpolation and Boltzmann transport, 4 runs (8 atoms): from 5 s (4 bands, 128 irreducible k-points) to 40 s (5 bands, 2,079 irreducible k-points) on 4 vCPUs (AMD EPYC), summing to 60 s.", "Together these used 31 vCPU-minutes."]}}